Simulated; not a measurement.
{"formula": "YCuGe3", "space_group": "P2/m", "property": "orbital make-up of the electronic states", "method": {"name": "r²SCAN, with Löwdin's projections of the states", "program": "our DFT code", "known_error": "In our tests on 61 crystals, our DFT code and VASP agreed within 0.05 eV on a centre and 1 point on a share nine times in ten, but another choice of orbitals often changes a share by 10 to 60% of itself, and typically moves a centre by 0.1 eV, or by 0.3 for an early metal's d and 0.7 for a metal's p."}, "notes": ["Our DFT code projects the states on free atoms' orbitals, made orthogonal by Löwdin's method, and our own script averages over energy, so counts and shares are approximate.", "A shell's centre is the mean energy of the middle 80% of its filled states, over all its element's atoms, and its marks are the means around their 10% and 90% points. Its count includes its share of the bonds, so a formally empty shell has one too.", "Energies are from the Fermi level, and states are counted down to −12 eV, or −17 for Y 4d, Ge 4s and Ge 4p. A shell may have gaps between its marks, so its centre is a mean and needn't be a level. Weight in a distant band can pull a mark far out, and the centre too.", "Densities of states are of both spins, and are converged to about 5%, except beside narrow peaks and in dips. Those at the Fermi level are averaged over about 0.1 eV, so beside a steep edge they take in its tail.", "The rest of the states lies in shells that aren't named, such as most elements' outer s, or in no orbital, as between the atoms. Most metals' empty p shells aren't projected on, so their neighbours' counts and shares take in part of that weight.", "The d shell of Y is wide enough to take in part of the neighbours' states, so its weight in the filled states and at the Fermi level can be too high."], "structure": {"cell": {"a": 4.291, "b": 4.091, "c": 10.863, "beta": 100.7}, "sites": [["Y", "2m", 0.1647, 0, 0.3392], ["Cu", "2n", 0.337, 0.5, 0.776], ["Ge", "2m", 0.4891, 0, 0.112], ["Ge", "2n", 0.0928, 0.5, 0.1148], ["Ge", "2n", 0.2807, 0.5, 0.5585]], "relaxed_in": "r²SCAN", "starting_structure": "a calculated one from the Alexandria database"}, "values": {"filled_shells": {"Y 4d": {"electrons_per_atom": 2.2, "centre_eV": -2.97, "lower_mark_eV": -8.7, "upper_mark_eV": -0.6}, "Cu 3d": {"electrons_per_atom": 9.7, "centre_eV": -4.23, "lower_mark_eV": -5.1, "upper_mark_eV": -3.0}, "Ge 4s": {"electrons_per_atom": 1.4, "centre_eV": -9.21, "lower_mark_eV": -11.9, "upper_mark_eV": -3.7}, "Ge 4p": {"electrons_per_atom": 2.9, "centre_eV": -3.84, "lower_mark_eV": -8.5, "upper_mark_eV": -1.2}}, "states_at_the_fermi_level_per_eV_per_atom": 0.19, "mean_states_per_eV_per_atom_in_ranges_from_the_fermi_level": {"−1.5 to 0 eV": 0.29, "−0.3 to 0 eV": 0.23, "0 to 0.3 eV": 0.14, "0 to 1.5 eV": 0.37}, "shares_at_the_fermi_level_percent": {"Ge 4p": 47, "Y 4d": 29, "Ge 4s": 13, "Cu 3d": 6, "the rest": 5}, "states_at_the_fermi_level_per_eV_per_atom_of_its_element": {"Y 4d": 0.27, "Cu 3d": 0.06, "Ge 4s": 0.04, "Ge 4p": 0.14}}, "ground_state": {"method": "r²SCAN", "program": "our DFT code", "energy_above_hull_meV_per_atom": 74, "magnetic_order": "none"}, "notes_on_the_results": {"notes": ["Within 1.5 eV of the Fermi level the density of states, per eV and atom and averaged over about 0.1 eV, is highest (0.63) at +1.45 eV. Within 1.5 eV of the Fermi level it is lowest (0.13) at +0.20 eV."]}, "run_times": {"this_property": ["Our DFT code, r²SCAN single point with density of states (10 atoms, 324 k-points, 1,536-point k-mesh for the density of states): 30 s on 16 vCPUs (AMD EPYC)."]}}